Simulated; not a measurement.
{"property": "migration barrier, by several methods", "host": "SiO2", "host_structure": "α-quartz", "defect": "interstitial Au", "charge": -1, "unpaired_electrons": 0, "definition": "The highest point of the lowest path that was found on which the guest can travel without end in at least one direction, counted from the defect's lowest form (a form is a relaxed local minimum), at a fixed charge and spin. As for diffusion in equilibrium, the path needn't pass through that form, though a guest that starts there has to get out of it first. The guest may take a host atom's site while that atom stays beside it (within 3.3 Å for the lowest form, unless the path has a lower one, and about 4.7 Å on the way, or 0.3 Å more in the larger cell). It leaves out the energy to form the defect, and any trapping at others. That path is r²SCAN's, for travel along [0 0 1]. A rough first look in r²SCAN tried the charges +3, +1 and −1. This one was taken as the lowest of those over part of the gap. It needn't be the stable one at a given Fermi level.", "in_every_method": "The structures are r²SCAN's, in fixed supercells on the host's r²SCAN lattice, and the other methods' values are at those. A method shares the doubts of those that it builds on. There is no zero-point, thermal or spin–orbit term, and the two functionals have no added dispersion term. The values are for supercells with no spin polarisation, and a state with opposite moments on two parts of the defect can be lower. A charged cell has a uniform background, and no correction, which would nearly cancel in a barrier.", "check_against_measurements": "The only measured barriers of interstitials in oxides were of H, Li and He in TiO₂, SnO₂ and In₂O₃. The methods agreed far better with each other than with those. The search can miss a lower form or path, which no later method would mend, and a measured barrier can include trapping or be along a harder direction.", "methods": [{"method": "r²SCAN", "program": "dft", "how": "Plane-wave PAW DFT, on the host's r²SCAN lattice, with the supercell fixed and all atoms free. Forms were relaxed from many starts and joined by climbing-image elastic bands, in r²SCAN at 420 eV, in 72 sites with one mean-value k-point. The search then went on from its low forms and hops in 243 sites with the Γ point. In all it took 120 relaxations and 87 bands in r²SCAN. r²SCAN's barrier is from single points on the deciding structures, at 520 eV with one mean-value k-point. Those runs were made earlier, and aren't among the times below.", "known_error": "It missed 5 measured barriers in oxides by 0.42 eV on average (at worst 1.16 too low).", "barrier_eV": 0.38}, {"method": "HSE06", "program": "dft", "how": "r²SCAN's value, plus the change from r²SCAN to HSE06 in self-consistent single points, in 72 sites at 520 eV with one mean-value k-point.", "known_error": "It missed 5 measured barriers in oxides by 0.44 eV on average (at worst 1.17 too low).", "barrier_eV": 0.4}, {"method": "RPA+ on r²SCAN's orbitals", "program": "dft", "how": "r²SCAN's value, plus the change from r²SCAN to exact exchange with random-phase correlation and a local short-range correction, evaluated once on r²SCAN's orbitals. That is for the whole cell of 72 sites at 500 eV, without the cores' correlation, at the one k-point (½, ½, 0).", "known_error": "It missed 5 measured barriers in oxides by 0.47 eV on average (at worst 1.16 too low). Another k-point moved its change by up to 0.24 eV in a test with a small gap, and by 0.03 or less in four others.", "barrier_eV": 0.4, "each_run_with_its_scf": ["6.5 minutes on 32 vCPUs, with 15 GiB", "7.0 minutes on 32 vCPUs, with 15 GiB"]}, {"method": "RPA+ on HSE06's orbitals", "program": "dft", "how": "HSE06's value, plus the change from HSE06 to exact exchange with random-phase correlation and a local short-range correction, evaluated once on HSE06's orbitals. That is for the whole cell of 72 sites at 500 eV, without the cores' correlation, at the one k-point (½, ½, 0).", "known_error": "It missed 5 measured barriers in oxides by 0.47 eV on average (at worst 1.16 too low). Other k-points moved its change by up to 0.05 eV in five hops in Si and Ge.", "barrier_eV": 0.4, "each_run_with_its_scf": ["8.6 minutes on 32 vCPUs, with 18 GiB", "8.6 minutes on 32 vCPUs, with 18 GiB"]}, {"method": "CCSD(T) embedded in RPA+", "program": "dft", "how": "The value in RPA+ on HSE06's orbitals, plus the change when coupled cluster with singles, doubles and perturbative triples replaces it for 76 electrons on and around 1 Au, 7 O and 4 Si, in the same cell and at the same k-point. It keeps about 8 to 11 virtual natural orbitals for each occupied one, with an MP2 correction for more. The rest of the crystal stays in RPA+.", "known_error": "It missed 5 measured barriers in oxides by 0.46 eV on average (at worst 1.13 too low). A larger region or more virtual orbitals moved it by up to 0.03 eV in five simple closed-shell hops.", "barrier_eV": 0.38, "each_run_with_its_scf_and_rpa": ["45.1 minutes on 32 vCPUs, with 35 GiB", "51.5 minutes on 32 vCPUs, with 35 GiB"]}], "warnings_in_those_runs": {"correlation_precision": "With these settings, the correlated method runs partly below double precision."}, "structures": {"about": "r²SCAN's places in the smaller cell, in Å, of the atoms near the change, at the minimum and then at the saddle, where like atoms are paired by nearness. The saddle needn't lie beside the minimum, so the arrows needn't show a single hop, and an atom's periodic image may be nearer to the guest than the place that is shown. A star marks CCSD(T)'s region.", "unit_cell_ang": [[4.921, 0.0, 0.0], [-2.46, 4.262, 0.0], [0.0, 0.0, 5.416]], "supercell_ang": [[9.842, 0.0, 0.0], [-4.921, 8.523, 0.0], [0.0, 0.0, 10.833]], "atoms": ["Au* 0.00 0.00 0.00 → -0.52 0.35 -0.93", "O* 1.29 -3.57 2.95 → 0.81 -3.44 2.49", "O* 0.19 -2.63 0.90 → 0.19 -1.70 0.62", "Si* 1.39 -2.35 1.89 → 1.24 -2.08 1.74", "Si* 0.07 -4.11 3.83 → -0.06 -4.02 3.70", "Si* -1.14 -1.98 0.00 → -1.33 -1.83 -0.10", "Si* -2.72 0.01 -1.87 → -2.73 0.08 -1.82", "O* -2.19 -2.44 1.21 → -2.07 -2.43 1.27", "O* -1.01 -3.13 -1.19 → -1.01 -3.04 -1.16", "O* 0.78 -4.74 5.14 → 0.96 -4.60 4.80", "O* 1.70 1.61 -1.17 → 1.85 1.36 -1.08", "O* 2.82 -2.46 1.15 → 2.68 -2.34 1.07", "O 0.56 2.27 1.18 → 0.54 2.05 1.14", "O 1.40 -0.96 2.76 → 1.37 -0.89 2.86", "O -0.83 -5.23 3.09 → -0.99 -5.23 3.15", "O -0.92 -2.93 4.29 → -0.98 -2.89 4.39", "O -2.37 -1.18 -0.90 → -2.72 -1.26 -0.81", "O -1.53 0.73 -2.74 → -2.02 0.89 -3.16", "O 3.71 -3.13 4.36 → 3.77 -3.05 4.17", "O 1.00 -4.82 -0.75 → 0.93 -4.73 -0.59", "O 1.44 -0.80 -2.46 → 1.70 -0.97 -2.37", "O -1.39 0.83 2.48 → -1.43 0.75 2.40", "Si -0.97 2.21 1.76 → -0.96 2.15 1.75", "Si 2.42 0.26 -1.73 → 2.68 0.15 -1.77", "O 3.90 -5.21 2.92 → 4.00 -5.29 2.94", "Si 0.04 -4.12 -1.84 → 0.00 -4.11 -1.76", "Si 1.59 2.73 0.01 → 1.60 2.54 0.01", "O -1.99 2.60 0.58 → -2.01 2.66 0.65", "O -3.53 1.19 -1.11 → -3.59 1.26 -1.06", "Si -1.02 2.08 -3.44 → -1.15 2.15 -3.60"]}, "run_times": ["r²SCAN single point, in the DFT code, 2 runs (73 atoms): 6 to 7 s each on 16 vCPUs (AMD EPYC).", "HSE06 single point, in the DFT code, 2 runs (73 atoms): 23 to 26 s each on 16 vCPUs (AMD EPYC).", "RPA+ single point on r²SCAN's orbitals, in the DFT code, 2 runs (73 atoms): 390 to 425 s each on 32 vCPUs (AMD EPYC).", "RPA+ single point on HSE06's orbitals, in the DFT code, 2 runs (73 atoms): 514 s each on 32 vCPUs (AMD EPYC).", "CCSD(T) within RPA+ single point on HSE06's orbitals, in the DFT code, 2 runs (73 atoms): 2,706 to 3,090 s each on 32 vCPUs (AMD EPYC)."]}